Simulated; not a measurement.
{"formula": "NiMn3Cr8S16", "space_group": "R3m", "property": "band gap", "method": {"name": "HSE06, without phonons or spin–orbit coupling", "program": "dft", "known_error": "In our tests on 44 magnetic insulators of 3d metals, HSE06 missed the measured gap, mostly an edge of absorption, by 0.7 eV on average, and was usually too wide."}, "notes": ["Whether the gap is direct is left open, since the calculated cell is nearly 2 copies of a smaller one, whose bands it folds together.", "HSE06 can open a false gap in a magnetic chalcogenide, pnictide or intermetallic compound of V, Cr, Fe, Co or Ni that is really a metal, or make a real gap far too wide: in one of our tests three times the measured one.", "The remaining notes are on the crystal's structure and ground state.", "r²SCAN's large moments can open a gap in a chalcogenide or pnictide of Fe, Co or Ni that is really a metal, as FeSe is, though a real gap may also be over twice as wide.", "r²SCAN can choose the wrong magnetic order, or give one to a crystal that really has none."], "structure": {"cell": {"a": 7.082, "c": 35.065}, "sites": [["Ni", "3a", 0, 0, -0.0015], ["Mn", "3a", 0, 0, 0.1247], ["Mn", "3a", 0, 0, 0.4986], ["Mn", "3a", 0, 0, 0.6249], ["Cr", "3a", 0, 0, 0.3122], ["Cr", "3a", 0, 0, 0.8121], ["Cr", "9b", 0.1655, 0.8345, 0.8954], ["Cr", "9b", 0.1659, 0.8341, 0.3946], ["S", "3a", 0, 0, 0.1927], ["S", "3a", 0, 0, 0.4308], ["S", "3a", 0, 0, 0.6922], ["S", "3a", 0, 0, 0.933], ["S", "9b", 0.152, 0.848, 0.2685], ["S", "9b", 0.1519, 0.8481, 0.7683], ["S", "9b", 0.1759, 0.8241, 0.0219], ["S", "9b", 0.1811, 0.8189, 0.5222]], "relaxed_in": "r²SCAN", "starting_structure": "a guess, made by putting other elements into another crystal's structure, and relaxing or resizing it with learned potentials"}, "values": {"band_gap_eV": 1.51, "gap_type": null, "least_direct_gap_eV": null}, "ground_state": {"method": "r²SCAN", "program": "dft", "energy_above_hull_meV_per_atom": 4, "band_gap_eV": 0.44, "magnetic_order": "ferrimagnetic"}, "run_times": {"this_property": ["HSE06 single point with band energies (28 atoms, 16 k-points, bands at 4 k-points, spin-polarised): 2.7 min on 16 vCPUs (AMD EPYC)."]}}